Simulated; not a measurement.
{"fragment": "MoCl", "formula": "MoCl", "covered_by": "B*, 26 in the cell, or 23.2 a nm²", "face": "Mo(110)", "about": "Part of a network of reactions for the thermal atomic layer deposition of Mo on itself. The slab was cut from the crystal at rev-vdW-DF2's lattice (a = 3.149 Å), and is 6.7 Å thick, with its lowest 50% of atoms held. In rev-vdW-DF2's tests of this slab with Cl, CO and an adatom, a finer k-mesh than the energies' moved an energy of adsorption by up to 0.03 eV (1.5%), a wider cell (where the site was the same) by 0.02 eV (0.8%), and more held layers by 0.02 eV (0.9%), where the percentages are of those energies' mean size. ", "method": "Plane-wave PAW DFT in our DFT code. rev-vdW-DF2 made the structures and vibrations, from starts that learned potentials proposed, and r²SCAN+rVV10, optB88-vdW and RPBE are single points on those structures. optB88-vdW is close kin to rev-vdW-DF2, so their agreement shows little. RPBE has no dispersion, so it binds large fragments too weakly, to the slab and to each other. A star marks what is adsorbed. Energies are electronic, with no zero-point energy unless they say so. PET-MAD ran with D3 dispersion. The slab is Mo64, with its lowest 32 atoms held, in a cell of 1.12 nm² by 25 Å, with a dipole correction. Its k-mesh is 2×2 shifted for structures and 3×3 for energies, which are extrapolated from a Gaussian smearing of 0.2 eV. Each energy had a search for lower electronic states. rev-vdW-DF2's also tested for a magnet, and the other methods have spin only where it found one. In a bond or a structure the slab's atoms are marked (s) and the layer's (l), and z is from the slab's highest atom under the layer alone. Atoms count as bonded within 1.22 times the sum of their covalent radii plus 0.1 Å, and hollows of different stacking aren't told apart. Wavenumbers are with the slab held still, so by the reduced mass the stretch of a bond to one of its atoms is too low, by up to about half where that atom is much the lighter. The layer is held still too, so the stretch of a heavy atom's bond to one of its light atoms can be several times too low. The layer serves as the surface. Its atoms stay near their places in the lowest arrangement found in which all touch the slab, and none of the slab's moves by over about 1.8 Å. Each energy is taken against that layer alone. Whatever the equation names is added to the whole layer. Whether such a layer would form, or last at a process's temperature, isn't tested here.", "the_layer_alone_in_rev-vdW-DF2": {"copies_by_their_bonds": {"B to 3 Mo": 22, "B to 4 Mo": 4}, "contacts_of_bonding_length_between_copies": {"B–B": 40}}, "known_errors": ["Against 9 binding energies of H, O and small molecules on Ru, Rh and Ir, derived from measurements, the mean absolute error was 0.33 eV (29% of the mean size) in rev-vdW-DF2, 0.49 (43%) in r²SCAN+rVV10, 0.33 (29%) in optB88-vdW and 0.29 (25%) in RPBE. In rev-vdW-DF2, all of them were too strong. RPBE's error is mostly that of NH₃ and two alkanes, which it binds too weakly or not at all. In rev-vdW-DF2, 7 differences between them of over 0.2 eV (0.61 on average) were 25% off, and 100% had the right sign. So rev-vdW-DF2 missed our pass mark (0.2 eV and 25%, with differences under 50% off and 85% right in sign). Trends between faces are barely tested. No measured case had a halogen, a precursor or a large ligand, or was on Mo or a compound.", "In all 26 whole reactions that were checked against tabulated enthalpies (of metal halides, carbonyls and RuO₄), all four methods put the way from the gaseous precursor to the film too far uphill, by a mean 1.6 to 1.9 eV a molecule (47% to 57% of the mean size). Their spread doesn't show this error, and how it's shared among the steps is unknown.", "That check is of clean faces. Among spectators only two values were checked, water's binding among O on Ru and CO's barrier to burning among O on Rh (with 0.44 of a layer, against the measured 0.5), and the mean absolute error was 0.18 eV (20% of the mean size) in rev-vdW-DF2, 0.33 (37%) in r²SCAN+rVV10, 0.18 (21%) in optB88-vdW and 0.27 (30%) in RPBE. These are too few for a pass.", "A lower arrangement may exist. A fragment that is no step's reactant has seldom had such a start.", "Of 161 random states and tops on covered faces, a search twice as long from another seed found one lower by over 0.1 eV for 29 (18%), by 1.12 eV at most, and only a higher one for 25. It found one for 1 of the 2 that had none.", "In 14 random cases with no spin in the narrower cells, VASP's r²SCAN+rVV10 gave the saddles' heights over their two ends within 0.008 eV of this program's on average (1.0% of their mean size), and 0.04 eV at worst."], "search": "The learned potential PET-MAD relaxed 40 starts, and then 16 changes to the lowest. Another learned potential relaxed the lowest again, with more starts. DFT relaxed 2 of the proposed structures.", "reaction": "Mo(solid) + HCl(g) → MoCl* + 0.5 H2(g)", "its_energy_eV": {"covered": {"rev-vdW-DF2": -2.99, "r²SCAN+rVV10": -3.23, "optB88-vdW": -2.97, "RPBE": -3.0, "range": "0.26 eV, 9% of their mean size (0.26 eV without RPBE)", "signs": "agree"}, "clean": {"rev-vdW-DF2": -0.73, "r²SCAN+rVV10": -0.8, "optB88-vdW": -0.87, "RPBE": -0.45}}, "rise_from_the_clean_face_eV": {"rev-vdW-DF2": -2.26, "r²SCAN+rVV10": -2.42, "optB88-vdW": -2.11, "RPBE": -2.56, "range": "0.45 eV, 19% of their mean size (0.31 eV without RPBE)", "signs": "agree"}, "in_rev-vdW-DF2": {"bonded": "Mo to 6 B and 1 Mo", "bonded_on_the_clean_face": "Mo to 4 Mo; Cl to 1 Mo", "bonds_to_the_slab_Å": {"Mo1–B(l)": [2.2, 2.2, 2.2, 2.2, 2.2, 2.2], "Mo1–Mo(s)": [3.02]}, "own_bonds_Å": {"Mo1–Cl2": 2.25}, "bader_charge_e": 0.67, "bader_charges_e": {"Mo1": 1.16, "Cl2": -0.49}, "work_function_eV": {"the_layer_alone": 5.95, "with_it": 5.79}, "wavenumbers_cm-1": "45 47 222 222 224 430", "structure_Å": "Mo1 0.00 0.00 2.83; Cl2 0.02 -0.02 5.08; Mo(s) 0.00 0.00 -0.19; B(l) 1.64 0.77 1.57; B(l) 0.17 1.80 1.58; B(l) -0.18 -1.80 1.57; B(l) -1.64 -0.76 1.58; B(l) 1.33 -0.94 1.36; B(l) -1.34 0.95 1.37"}, "run_times": ["a search for a fragment's layers with the learned potential PET-MAD (90 atoms): 1,291 s on 16 vCPUs (AMD EPYC).", "anneals by molecular dynamics, and relaxations with a learned potential, and not DFT (90 atoms): 108 s on one shared H100.", "relaxations with a learned potential, and not DFT, 2 runs (90 to 92 atoms): 1 to 9 s each on one shared H100.", "rev-vdW-DF2 relaxation of a slab in our DFT code, 6 runs (90 to 92 atoms): 45 to 422 s each on 16 vCPUs (AMD EPYC, Intel Xeon).", "rev-vdW-DF2 single point on a slab in our DFT code, with a search for lower electronic states, 4 runs (90 to 92 atoms): 34 to 449 s each on 16 vCPUs (AMD EPYC, Intel Xeon).", "a search for a fragment's poses with the learned potential PET-MAD (92 atoms): 135 s on 16 vCPUs (Intel Xeon).", "r²SCAN+rVV10 single point on a slab in our DFT code, with a search for lower electronic states, 2 runs (90 to 92 atoms): 268 to 501 s each on 16 vCPUs (Intel Xeon).", "optB88-vdW single point on a slab in our DFT code, with a search for lower electronic states, 2 runs (90 to 92 atoms): 62 to 79 s each on 16 vCPUs (AMD EPYC, Intel Xeon).", "RPBE single point on a slab in our DFT code, with a search for lower electronic states, 2 runs (90 to 92 atoms): 43 to 146 s each on 16 vCPUs (AMD EPYC, Intel Xeon).", "rev-vdW-DF2 force constants of an adsorbate by finite differences in our DFT code (92 atoms): 171 s on 16 vCPUs (AMD EPYC)."]}